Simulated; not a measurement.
{"material": "amorphous MgZrO₃ on GaN", "family": "amorphous insulators on GaN and silicon carbide", "design": {"channel": "GaN", "host": "Mg", "guest": "Zr", "share": 0.5, "nitrogen": 0}, "what": "one cell of amorphous MgZrO₃", "formula": "Mg22Zr22O66", "method": "Quenched from the melt with the learned potential PET-MAD, which also gave the vibrations, and relaxed with its cell in r²SCAN (our DFT code). The gap with vibrations is from one snapshot, so its difference from the gap at rest is noisy. A gap is at Γ. It passes over one filled level for every 20 anions, and up to as many empty ones that are spread over fewer than ten atoms. The optical permittivity is from r²SCAN in VASP.", "check_against_measurements": {"summary": "Barriers for holes were compared with 18 photoemission values from three groups, mostly of simple oxides on GaN. A change of insulator within one group's values was 0.63 eV off, against 1.03 eV for predicting no change, but among the metal oxides alone it was hardly better than predicting no change. Barriers for electrons failed the same check (1.6 eV off, no better than no change), and oxynitrides, the interface's own dipole and the other properties are unchecked.", "properties": {"barrier for holes": {"bar": "missed, with an error in a change of 0.63 eV, where 0.5 was allowed and predicting no change gives 1.03", "least_change_taken_as_resolved": "0.65 eV"}}, "failed": {"barrier for electrons": "an error in a change of 1.63 eV, against a bar of 0.50 and 1.60 for predicting no change"}}, "known_limit": "Against 12 measured cases on GaN and SiC, ten of this method's conduction edges were within about 0.8 eV, as often high as low. MgO's was about 3 eV too low, and that of an oxide of Al and Ti 1.5 eV too high. So a change in the barrier for electrons between insulators was no better than predicting none.", "caveats": ["By our own rule, a cell is partly crystallised if its cations' strongest Bragg peak is over half a perfect crystal's. Glassy ones have 0.15 to 0.4 of it, and some lie between.", "The hybrid's gaps of these glasses can miss those of real films by about 2 eV either way. Silica's is 9.9 eV against a measured 8.9 (Afanas'ev and Stesmans, 2000), and MgO's barriers on GaN are 2.3 eV for holes and 0.1 for electrons, against a measured 1.2 and 2.8 (Supardan and colleagues, 2019)."], "quench_ps": 13.8, "partly_crystallised": false, "density_g_cm3": 4.422, "optical_permittivity_zz": 3.781, "gap_ev": {"r2scan": 4.171, "hse06": 5.258, "dielectric_dependent_pbe0": 6.162, "dielectric_dependent_pbe0_with_vibrations": 5.767}, "cations": {"Mg": {"anions_around": 5.091, "median_bond_angstrom": 2.048}, "Zr": {"anions_around": 6.273, "median_bond_angstrom": 2.119}}, "largest_force_left_ev_angstrom": 0.018, "structure_from_learned_potential": {"lattice_angstrom": [[11.173, 0.0, 0.0], [0.0, 11.173, 0.0], [0.0, 0.0, 11.173]], "sites_fractional": [["Zr", 0.9016, 0.114, 0.1995], ["O", 0.1039, 0.6976, 0.1372], ["O", 0.8525, 0.955, 0.1251], ["Zr", 0.1873, 0.3727, 0.2104], ["Mg", 0.2325, 0.0764, 0.1383], ["Zr", 0.1306, 0.8551, 0.2414], ["O", 0.3431, 0.0618, 0.7533], ["Mg", 0.117, 0.1227, 0.3805], ["Mg", 0.5805, 0.7664, 0.2029], ["O", 0.3134, 0.8101, 0.8521], ["Mg", 0.4422, 0.4714, 0.6264], ["O", 0.5904, 0.95, 0.209], ["Zr", 0.7403, 0.8226, 0.7176], ["Mg", 0.5226, 0.4151, 0.2039], ["Mg", 0.8684, 0.8563, 0.2754], ["Mg", 0.3549, 0.2172, 0.9929], ["O", 0.7307, 0.3076, 0.8904], ["Zr", 0.1895, 0.7389, 0.9834], ["Mg", 0.2626, 0.9844, 0.8923], ["O", 0.664, 0.6162, 0.5077], ["O", 0.3883, 0.1648, 0.1849], ["O", 0.0059, 0.7623, 0.346], ["O", 0.1864, 0.5292, 0.3472], ["Zr", 0.7493, 0.3344, 0.0668], ["O", 0.9113, 0.757, 0.6661], ["O", 0.462, 0.0367, 0.4186], ["Mg", 0.9095, 0.3727, 0.4382], ["O", 0.5999, 0.1423, 0.7392], ["O", 0.4321, 0.0517, 0.9818], ["O", 0.1291, 0.6423, 0.6125], ["O", 0.2719, 0.7717, 0.3247], ["O", 0.6481, 0.8581, 0.5623], ["O", 0.4951, 0.8005, 0.386], ["Zr", 0.4651, 0.708, 0.8694], ["Zr", 0.3285, 0.2344, 0.7062], ["Zr", 0.6282, 0.2394, 0.5952], ["O", 0.4521, 0.63, 0.7098], ["O", 0.6668, 0.1331, 0.4564], ["O", 0.8293, 0.9673, 0.768], ["O", 0.7144, 0.1799, 0.1818], ["Mg", 0.0242, 0.7705, 0.5221], ["O", 0.6693, 0.0552, 0.9581], ["O", 0.5528, 0.3064, 0.0548], ["O", 0.5952, 0.4054, 0.6927], ["Zr", 0.785, 0.1421, 0.8195], ["Zr", 0.1769, 0.4858, 0.5288], ["O", 0.5216, 0.3069, 0.3404], ["O", 0.3303, 0.6312, 0.9887], ["Zr", 0.0696, 0.2514, 0.9735], ["O", 0.7333, 0.3825, 0.4889], ["Mg", 0.9994, 0.5239, 0.9969], ["O", 0.9026, 0.2393, 0.0632], ["O", 0.3532, 0.4691, 0.1919], ["Mg", 0.7325, 0.8996, 0.0135], ["O", 0.0976, 0.1998, 0.1761], ["O", 0.2397, 0.0023, 0.2996], ["Zr", 0.3219, 0.9194, 0.4447], ["O", 0.397, 0.3197, 0.8535], ["O", 0.8913, 0.4776, 0.7032], ["O", 0.5487, 0.5365, 0.9323], ["O", 0.8143, 0.7805, 0.9069], ["O", 0.5353, 0.5985, 0.2542], ["O", 0.8084, 0.2098, 0.6482], ["Mg", 0.9642, 0.8476, 0.8243], ["O", 0.0506, 0.6764, 0.8865], ["O", 0.198, 0.9033, 0.0675], ["O", 0.6044, 0.753, 0.0256], ["O", 0.8836, 0.222, 0.3523], ["O", 0.0412, 0.3827, 0.5485], ["Mg", 0.9955, 0.3205, 0.72], ["Zr", 0.3619, 0.6116, 0.315], ["Mg", 0.6978, 0.2708, 0.3369], ["Zr", 0.7148, 0.6296, 0.945], ["O", 0.2254, 0.281, 0.3696], ["O", 0.9591, 0.1773, 0.8424], ["Mg", 0.0303, 0.5968, 0.2721], ["Zr", 0.5115, 0.727, 0.5566], ["O", 0.57, 0.8472, 0.7998], ["Mg", 0.3659, 0.463, 0.9977], ["O", 0.1183, 0.9186, 0.783], ["Mg", 0.2296, 0.7928, 0.6862], ["O", 0.3782, 0.8337, 0.5975], ["O", 0.1597, 0.8817, 0.5408], ["O", 0.0481, 0.4029, 0.8807], ["Mg", 0.8483, 0.1071, 0.4904], ["Zr", 0.5554, 0.1004, 0.107], ["O", 0.8951, 0.5338, 0.3695], ["Mg", 0.5127, 0.0181, 0.8272], ["O", 0.6981, 0.6396, 0.7602], ["O", 0.0439, 0.4597, 0.1555], ["Zr", 0.3893, 0.2006, 0.3812], ["O", 0.8017, 0.9687, 0.3857], ["O", 0.2831, 0.4154, 0.646], ["O", 0.2614, 0.0927, 0.5171], ["O", 0.2015, 0.1281, 0.968], ["Zr", 0.133, 0.0473, 0.6433], ["O", 0.4004, 0.5745, 0.4831], ["O", 0.2377, 0.3465, 0.0373], ["O", 0.8214, 0.5118, 0.0217], ["Mg", 1.0, 0.6084, 0.7307], ["Zr", 0.7253, 0.5711, 0.337], ["Mg", 0.5659, 0.3621, 0.869], ["O", 0.7442, 0.7302, 0.2627], ["O", 0.0134, 0.0876, 0.5277], ["O", 0.4442, 0.2636, 0.5625], ["Zr", 0.6261, 0.9552, 0.3976], ["O", 0.7038, 0.4229, 0.2276], ["O", 0.1519, 0.2166, 0.7127], ["O", 0.0185, 0.9953, 0.2784], ["Zr", 0.7357, 0.5027, 0.6354]]}, "structure_after_r2scan": {"lattice_angstrom": [[11.361, -0.084, 0.047], [-0.084, 10.995, -0.348], [0.047, -0.348, 10.827]], "sites_fractional": [["Zr", 0.9259, 0.126, 0.1942], ["O", 0.0992, 0.7106, 0.1355], ["O", 0.8706, 0.9602, 0.129], ["Zr", 0.196, 0.3862, 0.2053], ["Mg", 0.2121, 0.0869, 0.1492], ["Zr", 0.1421, 0.8621, 0.255], ["O", 0.2869, 0.0517, 0.7303], ["Mg", 0.0955, 0.1755, 0.417], ["Mg", 0.5771, 0.767, 0.204], ["O", 0.3158, 0.8118, 0.8498], ["Mg", 0.4494, 0.4577, 0.6173], ["O", 0.5991, 0.9596, 0.2068], ["Zr", 0.7419, 0.8022, 0.7121], ["Mg", 0.5259, 0.4067, 0.2033], ["Mg", 0.8769, 0.8557, 0.2738], ["Mg", 0.3417, 0.2134, 0.984], ["O", 0.7384, 0.3004, 0.8867], ["Zr", 0.1789, 0.7504, 0.9736], ["Mg", 0.2736, 0.9831, 0.9025], ["O", 0.6707, 0.6234, 0.5181], ["O", 0.3631, 0.1825, 0.166], ["O", 0.0104, 0.7712, 0.3521], ["O", 0.1916, 0.5505, 0.3357], ["Zr", 0.7683, 0.334, 0.0657], ["O", 0.9052, 0.7295, 0.6702], ["O", 0.4616, 0.038, 0.4584], ["Mg", 0.9073, 0.3881, 0.4456], ["O", 0.6035, 0.1194, 0.7302], ["O", 0.4331, 0.0568, 0.9698], ["O", 0.1302, 0.6331, 0.6093], ["O", 0.2756, 0.7904, 0.3483], ["O", 0.6416, 0.8642, 0.5698], ["O", 0.5095, 0.7859, 0.3802], ["Zr", 0.4579, 0.7009, 0.8768], ["Zr", 0.3158, 0.2344, 0.6856], ["Zr", 0.6219, 0.2277, 0.5923], ["O", 0.462, 0.617, 0.7079], ["O", 0.6789, 0.1283, 0.4458], ["O", 0.8314, 0.952, 0.7568], ["O", 0.7405, 0.1792, 0.1659], ["Mg", 0.0209, 0.7605, 0.5318], ["O", 0.6686, 0.0507, 0.9563], ["O", 0.5679, 0.3, 0.0499], ["O", 0.6018, 0.3968, 0.6962], ["Zr", 0.7821, 0.1288, 0.813], ["Zr", 0.1971, 0.4764, 0.5107], ["O", 0.5368, 0.2434, 0.2912], ["O", 0.3118, 0.631, 0.9774], ["Zr", 0.0758, 0.2709, 0.9336], ["O", 0.7191, 0.3747, 0.4805], ["Mg", 0.9909, 0.5362, 0.0004], ["O", 0.9283, 0.2471, 0.0508], ["O", 0.3634, 0.4752, 0.1804], ["Mg", 0.725, 0.9137, 0.0458], ["O", 0.1073, 0.2198, 0.2207], ["O", 0.2656, 0.0223, 0.3119], ["Zr", 0.3018, 0.9533, 0.4836], ["O", 0.4028, 0.303, 0.843], ["O", 0.9023, 0.4536, 0.6362], ["O", 0.5403, 0.5324, 0.9401], ["O", 0.794, 0.7892, 0.9221], ["O", 0.5452, 0.5905, 0.2516], ["O", 0.8034, 0.2092, 0.6488], ["Mg", 0.9499, 0.8241, 0.8434], ["O", 0.0344, 0.6711, 0.891], ["O", 0.2084, 0.9096, 0.0785], ["O", 0.5776, 0.7614, 0.0236], ["O", 0.8911, 0.2181, 0.3607], ["O", 0.0683, 0.3537, 0.4999], ["Mg", 0.9805, 0.2904, 0.6738], ["Zr", 0.3718, 0.6268, 0.316], ["Mg", 0.7078, 0.2606, 0.3309], ["Zr", 0.7052, 0.6342, 0.965], ["O", 0.2781, 0.3381, 0.3756], ["O", 0.9648, 0.1452, 0.8231], ["Mg", 0.0322, 0.604, 0.2719], ["Zr", 0.5069, 0.7348, 0.5709], ["O", 0.5619, 0.8254, 0.7801], ["Mg", 0.3658, 0.4683, 0.9909], ["O", 0.1065, 0.8959, 0.8226], ["Mg", 0.2187, 0.7911, 0.6904], ["O", 0.3619, 0.8239, 0.5938], ["O", 0.138, 0.9008, 0.5716], ["O", 0.0193, 0.42, 0.854], ["Mg", 0.8521, 0.0964, 0.4929], ["Zr", 0.5518, 0.1233, 0.1122], ["O", 0.8916, 0.5438, 0.3672], ["Mg", 0.5375, 0.9998, 0.8366], ["O", 0.7121, 0.62, 0.7793], ["O", 0.0503, 0.4642, 0.1478], ["Zr", 0.3786, 0.1888, 0.3652], ["O", 0.7996, 0.9412, 0.4076], ["O", 0.2848, 0.4154, 0.6491], ["O", 0.249, 0.1394, 0.5162], ["O", 0.185, 0.1255, 0.9684], ["Zr", 0.0984, 0.0498, 0.7061], ["O", 0.4, 0.5691, 0.4788], ["O", 0.23, 0.3556, 0.0162], ["O", 0.8177, 0.5175, 0.0303], ["Mg", 0.0056, 0.5721, 0.7316], ["Zr", 0.7254, 0.5815, 0.3307], ["Mg", 0.5695, 0.3548, 0.8713], ["O", 0.7488, 0.7262, 0.2273], ["O", 0.0082, 0.1156, 0.5675], ["O", 0.451, 0.2742, 0.5509], ["Zr", 0.6241, 0.952, 0.4034], ["O", 0.7056, 0.418, 0.2326], ["O", 0.1449, 0.2393, 0.7446], ["O", 0.0366, 0.0097, 0.2877], ["Zr", 0.7358, 0.497, 0.6305]]}, "run_times": ["r²SCAN and HSE06 on the channel's crystal in our DFT code (4 atoms): 11 s on 16 vCPUs (Intel Xeon).", "melt, quench and vibrations of the glass with PET-MAD, 6 runs (110 atoms): 1,913 to 2,056 s each on 4 vCPUs (AMD EPYC).", "r²SCAN relaxation of the glass in our DFT code, 6 runs (110 atoms): 125 to 583 s each on 16 vCPUs (AMD EPYC).", "levels of the glass in our DFT code, once with HSE06 and twice with dielectric-dependent PBE0, 6 runs (110 atoms): 225 to 669 s each on 16 vCPUs (AMD EPYC).", "melt and quench of the insulator on the channel with PET-MAD, 10 runs (292 atoms): 703 to 1,787 s each on 16 vCPUs (AMD EPYC, Intel Xeon).", "r²SCAN relaxation of the stack in our DFT code, 10 runs (382 atoms): 363 to 659 s each on 16 vCPUs (AMD EPYC, Intel Xeon)."]}